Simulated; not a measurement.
{"property": "formation energy and charge levels of a defect in a 2D semiconductor or insulator", "host": "monolayer GaS (GaSe type)", "formula": "GaS", "defect": "an interstitial of H inside the layer", "symbol": "H_i", "series": ["Interstitials in monolayer GaS, with what is put in changing", "Monolayers with H as an interstitial, with the host changing"], "method": "Plane-wave PAW DFT in our DFT code, on a free-standing monolayer that repeats only in its plane, with no symmetry and no vibrations. r²SCAN+rVV10 made 81 rough relaxations in a cell of 48 sites at one k-point, from different sites, remade bonds, random moves and net spins, and from the lowest neutral shapes among 120 relaxations in the learned potential PET-MAD and in another. r²SCAN+rVV10 relaxed the lowest few at each charge in the main cell of 144 sites at Γ, and HSE06, which has no dispersion here, relaxed the lowest few of those, and each charge's shape at the next. r²SCAN+rVV10 also tried HSE06's lowest. rev-vdW-DF2 relaxed only r²SCAN+rVV10's lowest, or failing that HSE06's. Each of these three functionals has its own lattice, which is held. Forces were brought under 0.025 eV/Å. The charges from −2 to +2 were tried. The screened hybrid is a single point on HSE06's structure. It is r²SCAN with a share of exact exchange that follows the sheet's calculated screening, from 15% at short range to 100% at long range. Spin–orbit coupling is only in the values that name it, which are single points with any moment along the normal. Each listed charge's lowest state in the main cell was tested by our DFT code's search for lower electronic states. A charged cell is corrected to a lone defect by our own form of the dielectric-slab correction (after Komsa and others, Phys. Rev. X 4, 031044), with r²SCAN+rVV10's static polarisabilities and the far atoms' potentials.", "lab_check_and_known_error": "This kind missed its lab check for levels, sites and ionisation energies, and passed it for the type of doping. The levels were measured by tunnelling in Mo and W dichalcogenides on substrates, while these sheets are free, and are themselves uncertain by 0.1 to 0.35 eV. With spin–orbit shifts added, HSE06's one-electron levels missed 21 measured depths by 0.30 eV on average (14% of the gap, against a mark of 10%), mostly by being shallower, and ordered 87% of clearly different pairs rightly. Its charge transition levels missed 12 by 0.29 eV (15%), the screened hybrid's by 0.27 (14%), and both ordered only 55% rightly. HSE06 had the measured type of doping in 24 of 26 cases, and the site, shape or spin in 10 of 14, some of them measured on thicker crystals, and two hosts' ionisation energies missed by 3% on average. Before doubtful measurements were set aside those were 25 of 29, 10 of 15 and, for three hosts, 6%. No formation energy was checked against a measurement. In r²SCAN+rVV10, and mostly in Mo and W dichalcogenides, a cell about twice as large moved formation energies and levels by 0.02 eV on average (under 1% of the mean energy or gap), though a shallow carrier's can move by 0.2. In that functional VASP repeated 49 formation energies to 0.02 eV on average (0.7% of their mean size), and 99 levels to under 0.01 eV (0.3% of the gap). In 59 cases from across this kind, a search with three times the starts found an HSE06 state that was over 0.1 eV lower (4% of a typical gap) at 10 of 195 charges, by up to 0.85 eV, though at none in a Mo or W dichalcogenide.", "definitions": "A defect counts as named while its guests stay near their sites and no other atom leaves its own by most of a bond. Other defects of the same atoms, such as swaps, weren't searched in full. Charge transition levels are thermodynamic, between the lowest shapes and spins found at each charge, and include the weakly screened energy of charging a sheet in vacuum. Of the band gaps, only the screened hybrid's and G₀W₀'s have that energy too, so a level just beyond another method's edge (a negative depth) can be inside a free sheet's gap. The screened hybrid's depths can be a few tenths of an eV too large, as its gap is mostly wider than G₀W₀'s and lacks spin–orbit coupling. A substrate or a dielectric would narrow the gap, and make donors and acceptors shallower. A carrier spreads over the cell if its mean weight on the outer half of the atoms is over 60% of that on all. A charge that is only such a carrier isn't counted, and a method that doesn't hold a charge has no value for its levels. A defect that is positive at mid-gap acts as a donor, and one that is negative as an acceptor, while a neutral one may still be a deep trap. There two charges are given where a level lies within 0.1 eV, and a neutral defect's spread carrier counts as given up. The screening length is 2π times the in-plane polarisability. One-electron levels are Kohn–Sham eigenvalues above that method's valence band, aligned by the far atoms with no charge correction. They're among the ten bands on either side of the last filled one, less those that spread over the cell. Without spin or spin–orbit coupling each holds two electrons. HSE06's solid reservoirs have r²SCAN+rVV10's cells, which are scaled to its own minimum unless they hold layers, chains or molecules. In a limit that is rich in one of the host's elements, the monolayer sets the other's, and no further compound is considered. A method in which the monolayer is unstable against its elements has no such limits. Heights count from the bent sheet, and nearest atoms are in Å from the defect's middle, with z along the normal. Moments are Hirshfeld's. A small v is a vacancy.", "notes": ["At the charge +2, r²SCAN+rVV10 didn't hold a further hole at the defect.", "At the charge -2, r²SCAN+rVV10 didn't hold a further electron at the defect."], "host_values": {"lattice_constants_Å": {"HSE06": [3.598], "r²SCAN+rVV10": [3.577], "rev-vdW-DF2": [3.61]}, "bonds_in_HSE06_Å": {"Ga–S": [2.33], "Ga–Ga": [2.46]}, "band_gap_eV": {"HSE06": 3.24, "screened hybrid": 4.29, "r²SCAN+rVV10": 2.81, "rev-vdW-DF2": 2.43, "r²SCAN+rVV10 with spin–orbit coupling": 2.8, "G₀W₀ from r²SCAN, on HSE06's structure": 4.25}, "valence_band_from_the_vacuum_eV": {"HSE06": -6.78, "screened hybrid": -7.34, "r²SCAN+rVV10": -6.49, "rev-vdW-DF2": -6.45, "r²SCAN+rVV10 with spin–orbit coupling": -6.49}, "static_screening_length_in_r²SCAN+rVV10_Å": 32.8, "carriers_trapped_by_the_perfect_sheet": {"about": "In the same cells and methods, the sheet with no defect was searched for a pair of holes or of electrons that traps itself, from joined atoms and broken bonds, and in HSE06 for a single carrier, from a few distortions. A positive depth means that they are lower trapped than in the band, and a negative one that the state is metastable. No barrier to trapping was calculated, and none of this was checked against a measurement.", "states": [{"carriers": "two electrons", "structure_in_HSE06": "Of the host's atoms, these have drawn together: Ga–Ga from 4.36 to 2.71 Å. Of the host's atoms, these have drawn apart: Ga–S from 2.33 to 3.26 Å and Ga–S from 2.33 to 3.27 Å.", "transition": "(0/-2)", "below_the_conduction_band_eV": {"HSE06": -0.64, "screened hybrid": -0.13, "r²SCAN+rVV10": -0.77}}, {"carriers": "a hole", "structure_in_HSE06": "No bond is made or broken. The largest moment is 0.12 μB, on Ga.", "transition": "(+1/0)", "above_the_valence_band_eV": {"HSE06": -0.27, "screened hybrid": 0.25}}, {"carriers": "two holes", "structure_in_HSE06": "Of the host's atoms, these have drawn apart: Ga–Ga from 2.46 to 4.32 Å.", "transition": "(+2/0)", "above_the_valence_band_eV": {"HSE06": -0.43, "screened hybrid": 0.01, "r²SCAN+rVV10": -0.83}}]}, "formation_energy_eV_per_formula_unit": {"HSE06": -1.55, "r²SCAN+rVV10": -1.46, "rev-vdW-DF2": -1.28}}, "formation_energy_when_neutral_eV": {"from H₂ gas": {"HSE06": 1.69, "r²SCAN+rVV10": 1.59, "rev-vdW-DF2": 1.6}}, "energy_released_as_the_free_neutral_atom_joins_the_sheet_eV": {"HSE06": 0.58, "r²SCAN+rVV10": 0.74, "rev-vdW-DF2": 0.83}, "charge_with_the_Fermi_level_at_mid_gap": {"HSE06": "+1", "screened hybrid": "+1", "r²SCAN+rVV10": "+1", "rev-vdW-DF2": "+1"}, "charges_stable_within_the_gap": {"HSE06": [1, -1], "screened hybrid": [1, -1]}, "charge_transition_levels": [{"transition": "(+1/0)", "from_the_vacuum_eV": {"HSE06": -4.61, "screened hybrid": -4.7, "r²SCAN+rVV10": -4.76, "rev-vdW-DF2": -4.87, "r²SCAN+rVV10 with spin–orbit coupling": -4.76}, "above_the_valence_band_eV": {"HSE06": 2.16, "screened hybrid": 2.63, "r²SCAN+rVV10": 1.74, "rev-vdW-DF2": 1.58, "r²SCAN+rVV10 with spin–orbit coupling": 1.73}, "below_the_conduction_band_eV": {"HSE06": 1.07, "screened hybrid": 1.66, "r²SCAN+rVV10": 1.07, "rev-vdW-DF2": 0.85, "r²SCAN+rVV10 with spin–orbit coupling": 1.07}, "notes_on_the_results": {"caution": ["In HSE06 the charge 0 is never the lowest (negative U)."]}}, {"transition": "(0/-1)", "from_the_vacuum_eV": {"HSE06": -5.1, "screened hybrid": -5.13, "r²SCAN+rVV10": -5.08, "rev-vdW-DF2": -5.23, "r²SCAN+rVV10 with spin–orbit coupling": -5.08}, "above_the_valence_band_eV": {"HSE06": 1.67, "screened hybrid": 2.21, "r²SCAN+rVV10": 1.41, "rev-vdW-DF2": 1.21, "r²SCAN+rVV10 with spin–orbit coupling": 1.41}, "below_the_conduction_band_eV": {"HSE06": 1.57, "screened hybrid": 2.08, "r²SCAN+rVV10": 1.39, "rev-vdW-DF2": 1.22, "r²SCAN+rVV10 with spin–orbit coupling": 1.39}, "notes_on_the_results": {"caution": ["In HSE06 the charge 0 is never the lowest (negative U)."]}}, {"transition": "(+1/-1)", "from_the_vacuum_eV": {"HSE06": -4.86, "screened hybrid": -4.91, "r²SCAN+rVV10": -4.92, "rev-vdW-DF2": -5.05, "r²SCAN+rVV10 with spin–orbit coupling": -4.92}, "above_the_valence_band_eV": {"HSE06": 1.92, "screened hybrid": 2.42, "r²SCAN+rVV10": 1.57, "rev-vdW-DF2": 1.4, "r²SCAN+rVV10 with spin–orbit coupling": 1.57}, "below_the_conduction_band_eV": {"HSE06": 1.32, "screened hybrid": 1.87, "r²SCAN+rVV10": 1.23, "rev-vdW-DF2": 1.03, "r²SCAN+rVV10 with spin–orbit coupling": 1.23}}], "agreement_of_the_methods": "HSE06, r²SCAN+rVV10 and rev-vdW-DF2 agree on the sign of the formation energy from the elements, and span 0.10 eV, or 6% of the largest. HSE06, screened hybrid, r²SCAN+rVV10 and rev-vdW-DF2 agree on its charge at mid-gap. From the vacuum, the 4 functionals' (+1/0) levels span 0.26 eV, or 8% of HSE06's gap. From the vacuum, the 4 functionals' (0/-1) levels span 0.15 eV, or 5% of HSE06's gap. From the vacuum, the 4 functionals' (+1/-1) levels span 0.19 eV, or 6% of HSE06's gap.", "states": [{"charge": 1, "method": "HSE06", "net_spin_μB": 0, "structure": "One H lies in the sheet's middle plane, in line with a site of Ga along the normal, with 2 Ga at 1.69 Å. Of the host's atoms, these have drawn apart: Ga–Ga from 2.46 to 3.39 Å.", "Bader_charges_e": ["H -0.47"], "one_electron_levels_in_the_gap_eV": {"HSE06": ["3.08: empty, 49% on S, 38% on Ga, 13% on H"], "r²SCAN+rVV10 with spin–orbit coupling": ["2.51 (×2): empty", "2.67 (×2): empty"]}, "charge_correction_eV": 0.79, "nearest_atoms": ["H 0.00 0.00 0.01", "Ga 0.00 0.00 1.70", "Ga 0.00 0.01 -1.69", "S -1.87 -1.07 2.35", "S -1.87 -1.07 -2.34", "S 1.86 -1.07 -2.34", "S 1.87 -1.07 2.36", "S 0.00 2.16 2.35", "S 0.00 2.16 -2.34"]}, {"charge": 0, "method": "HSE06", "net_spin_μB": 1, "structure": "One H lies in the sheet's middle plane, bridging two atoms, with 2 Ga at 1.91 and 1.95 Å.", "largest_moments_μB": ["H 0.18", "Ga 0.17", "Ga 0.16", "S 0.12", "S 0.12"], "Bader_charges_e": ["H -0.39"], "one_electron_levels_in_the_gap_eV": {"HSE06": ["0.81: up, filled, 44% on Ga, 39% on S, 17% on H", "0.01: down, filled, 65% on S, 35% on Ga", "2.06: down, empty, 45% on Ga, 35% on S, 21% on H"], "r²SCAN+rVV10 with spin–orbit coupling": ["0.00: filled", "0.68: filled", "1.52: empty"]}, "nearest_atoms": ["H 0.00 0.00 -0.01", "Ga -1.24 -0.71 -1.28", "Ga -1.26 -0.73 1.29", "Ga 2.26 -0.77 -1.23", "Ga 0.46 2.34 -1.23", "Ga 2.25 -0.77 1.22", "Ga 0.46 2.34 1.22", "S 0.49 -1.84 -2.32", "S -1.35 1.34 -2.32", "S 0.48 -1.84 2.31", "S -1.35 1.34 2.31", "S 2.26 1.30 -2.29", "S 2.26 1.30 2.29"], "next_states_found": [{"higher_by_eV": {"HSE06": 0.16}, "net_spin_μB": 1, "structure": "One H lies in the sheet's middle plane, in line with a site of Ga along the normal, with 2 Ga at 1.73 Å. Of the host's atoms, these have drawn apart: Ga–Ga from 2.46 to 3.44 Å."}]}, {"charge": -1, "method": "HSE06", "net_spin_μB": 0, "structure": "One H lies 0.38 Å from the sheet's middle plane, leaning from its nearest atom, with 1 Ga at 1.85 Å.", "Bader_charges_e": ["H -0.53"], "one_electron_levels_in_the_gap_eV": {"HSE06": ["0.05: filled, 65% on S, 35% on Ga", "0.08: filled, 65% on S, 35% on Ga", "0.87: filled, 43% on S, 40% on Ga, 17% on H"], "r²SCAN+rVV10 with spin–orbit coupling": ["0.06 (×4): filled", "0.85 (×2): filled"]}, "charge_correction_eV": 0.77, "nearest_atoms": ["H 0.00 0.00 -0.39", "Ga -1.48 -0.85 -1.11", "Ga 0.04 2.02 -1.24", "Ga 1.78 -0.98 -1.24", "Ga 1.85 -1.02 1.19", "Ga 0.04 2.11 1.20", "Ga -1.81 -1.05 1.27", "S -1.79 1.11 -2.35", "S 0.06 -2.10 -2.35", "S 1.88 1.08 -2.34", "S 0.05 -2.05 2.29", "S -1.75 1.07 2.29", "S 1.84 1.06 2.25"]}], "lowest_neutral_shapes_of_the_search": [{"method": "r²SCAN+rVV10, roughly, in the small cell", "above_the_lowest_eV": 0.0, "net_spin_μB": 1, "structure": "One H lies in the sheet's middle plane, bridging two atoms, with 2 Ga at 1.96 Å."}, {"method": "r²SCAN+rVV10, roughly, in the small cell", "above_the_lowest_eV": 0.26, "net_spin_μB": 1, "structure": "One H lies in the sheet's middle plane, in line with a site of Ga along the normal, with 2 Ga at 1.68 and 1.73 Å. Of the host's atoms, these have drawn apart: Ga–Ga from 2.44 to 3.41 Å."}, {"method": "r²SCAN+rVV10, roughly, in the small cell", "above_the_lowest_eV": 0.54, "net_spin_μB": 1, "structure": "One H lies 1.92 Å from the sheet's middle plane, with 1 S at 1.50 Å and 1 Ga at 1.80 Å. Of the host's atoms, these have drawn apart: Ga–S from 2.33 to 3.30 Å."}], "run_times": ["r²SCAN+rVV10 single point in our DFT code (48 atoms): 14 s on 4 vCPUs (AMD EPYC).", "r²SCAN+rVV10 rough relaxations of the search, up to eight in turn, in our DFT code, 17 runs (49 atoms): 62 to 1,104 s each on 4 vCPUs (AMD EPYC 9755).", "relaxations with a learned potential, and not DFT (49 atoms): 8 s on one shared H100.", "relaxations with the learned potential PET-MAD, and not DFT (49 atoms): 121 s on 16 vCPUs (AMD EPYC).", "r²SCAN+rVV10 single point in our DFT code, 5 runs (144 to 145 atoms): 40 to 259 s each on 16 vCPUs (AMD EPYC, AMD EPYC 9755, Intel Xeon 6975P-C).", "r²SCAN+rVV10 relaxation in our DFT code, 8 runs (145 atoms): 154 to 550 s each on 16 vCPUs (AMD EPYC 9755, Intel Xeon 6975P-C).", "HSE06 single point in our DFT code (144 atoms): 17 s on one H200.", "HSE06 relaxation in our DFT code, 8 runs (145 atoms): 15 to 42 s each on one H100.", "HSE06 search for a lower electronic state in our DFT code, 3 runs (145 atoms): 45 to 60 s each on one H100.", "r²SCAN+rVV10 search for a lower electronic state in our DFT code, 3 runs (145 atoms): 312 to 451 s each on 16 vCPUs (AMD EPYC 9755, Intel Xeon 6975P-C).", "screened hybrid single point in our DFT code (144 atoms): 36 s on one H200.", "screened hybrid single point with a search for a lower electronic state in our DFT code, 3 runs (145 atoms): 58 to 121 s each on one H100.", "rev-vdW-DF2 single point in our DFT code (144 atoms): 67 s on 16 vCPUs (AMD EPYC).", "rev-vdW-DF2 relaxation with a search for a lower electronic state in our DFT code, 3 runs (145 atoms): 178 to 517 s each on 16 vCPUs (AMD EPYC 9755, Intel Xeon 6975P-C).", "r²SCAN+rVV10 spin–orbit single point in our DFT code (144 atoms): 14 s on one H200.", "r²SCAN+rVV10 spin–orbit single point with a search for a lower electronic state in our DFT code, 3 runs (145 atoms): 14 to 39 s each on one H100."]}